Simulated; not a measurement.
{"formula": "Sr2Pd6BiSb", "space_group": "C2/m", "property": "orbital make-up of the electronic states", "method": {"name": "r²SCAN, with Löwdin's projections of the states", "program": "our DFT code", "known_error": "In our tests on 61 crystals, our DFT code and VASP agreed within 0.05 eV on a centre and 1 point on a share nine times in ten, but another choice of orbitals often changes a share by 10 to 60% of itself, and typically moves a centre by 0.1 eV, or by 0.3 for an early metal's d and 0.7 for a metal's p."}, "notes": ["Our DFT code projects the states on free atoms' orbitals, made orthogonal by Löwdin's method, and our own script averages over energy, so counts and shares are approximate.", "A shell's centre is the mean energy of the middle 80% of its filled states, over all its element's atoms, and its marks are the means around their 10% and 90% points. Its count includes its share of the bonds, so a formally empty shell has one too.", "Energies are from the Fermi level, and states are counted down to −12 eV, or −17 for Bi 6s, Bi 6p, Sb 5s and Sb 5p. A shell may have gaps between its marks, so its centre is a mean and needn't be a level. Weight in a distant band can pull a mark far out, and the centre too.", "Densities of states are of both spins, and are converged to about 5%, except beside narrow peaks and in dips. Those at the Fermi level are averaged over about 0.1 eV, so beside a steep edge they take in its tail.", "The rest of the states lies in shells that aren't named, such as most elements' outer s, or in no orbital, as between the atoms. Most metals' empty p shells aren't projected on, so their neighbours' counts and shares take in part of that weight.", "The empty d shell of Sr is projected on for the shares, and not for the counts.", "The d shell of Sr is wide enough to take in part of the neighbours' states, so its weight at the Fermi level can be too high.", "These states are calculated without spin–orbit coupling, which would split Bi 6p and Sb 5p."], "structure": {"cell": {"a": 12.65, "b": 5.593, "c": 8.991, "beta": 133.4}, "sites": [["Sr", "4i", 0.2483, 0, 0.7784], ["Pd", "4i", 0.2515, 0, 0.411], ["Pd", "8j", 0.0045, 0.2509, 0.2598], ["Bi", "2a", 0, 0, 0], ["Sb", "2d", 0, 0.5, 0.5]], "relaxed_in": "r²SCAN", "starting_structure": "a calculated one from the Alexandria database"}, "values": {"filled_shells": {"Pd 4d": {"electrons_per_atom": 9.5, "centre_eV": -2.74, "lower_mark_eV": -4.3, "upper_mark_eV": -1.4}, "Bi 6s": {"electrons_per_atom": 1.7, "centre_eV": -11.72, "lower_mark_eV": -11.9, "upper_mark_eV": -7.3}, "Bi 6p": {"electrons_per_atom": 3.7, "centre_eV": -3.18, "lower_mark_eV": -5.4, "upper_mark_eV": -0.5}, "Sb 5s": {"electrons_per_atom": 1.5, "centre_eV": -10.32, "lower_mark_eV": -10.6, "upper_mark_eV": -5.6}, "Sb 5p": {"electrons_per_atom": 3.7, "centre_eV": -3.57, "lower_mark_eV": -5.8, "upper_mark_eV": -0.6}}, "states_at_the_fermi_level_per_eV_per_atom": 0.41, "mean_states_per_eV_per_atom_in_ranges_from_the_fermi_level": {"−1.5 to 0 eV": 0.64, "−0.3 to 0 eV": 0.39, "0 to 0.3 eV": 0.36, "0 to 1.5 eV": 0.39}, "shares_at_the_fermi_level_percent": {"Pd 4d": 45, "Bi 6p": 15, "Sb 5p": 13, "Sr 4d": 10, "Bi 6s": 1, "Sb 5s": 1, "the rest": 16}, "states_at_the_fermi_level_per_eV_per_atom_of_its_element": {"Sr 4d": 0.19, "Pd 4d": 0.31, "Bi 6s": 0.04, "Bi 6p": 0.6, "Sb 5s": 0.033, "Sb 5p": 0.53}}, "ground_state": {"method": "r²SCAN", "program": "our DFT code", "energy_above_hull_meV_per_atom": 72, "magnetic_order": "none"}, "notes_on_the_results": {"notes": ["Within 1.5 eV of the Fermi level the density of states, per eV and atom and averaged over about 0.1 eV, is highest (1.16) at the lower end of that range. Within 1.5 eV of the Fermi level it is lowest (0.31) at −0.75 eV."]}, "run_times": {"this_property": ["Our DFT code, r²SCAN single point with density of states, 2 runs (10 atoms, 8×8×8 k-mesh, 14×14×14 k-mesh for the density of states): 70 to 94 s each on 16 vCPUs (AMD EPYC).", "Of these, the runs added for the analysis of the shells (methods run: r²SCAN) used 19 vCPU-minutes.", "Of these, the runs added for the analysis of the Fermi level (methods run: r²SCAN) used 25 vCPU-minutes.", "A calculation may also rest on runs that weren't added for it."]}}